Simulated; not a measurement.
{"formula": "Ba3Te2S", "space_group": "P-3m1", "property": "Bader charges", "method": {"name": "r²SCAN+rVV10, with Bader's analysis of the density", "program": "our DFT code", "known_error": "In our tests on over 100 crystals, our DFT code's and VASP's mean charges of an element differed by 0.01 e in the median, and by about 0.3 e at most, in perchlorates, where our DFT code's match a calculation with all the electrons."}, "notes": ["A Bader charge is not an oxidation state: in a salt it's usually smaller, and in an alloy it also counts how the atoms share the space.", "Our own script averages the atoms' charges, and gives any maximum of the density on a bond between two like atoms of a non-metal or metalloid to those atoms.", "The values leave out spin–orbit coupling.", "The remaining notes are on the crystal's structure and ground state.", "The gap in r²SCAN+rVV10 is typically 20 to 30% too narrow, by our tests.", "With spin–orbit coupling a gap in r²SCAN+rVV10 is usually too narrow, so it needn't be nearer the real one than the gap without."], "values": {"mean_charges_e": {"Ba": 1.43, "Te": -1.4, "S": -1.48}, "mean_basin_volumes_Å3": {"Ba": 29.2, "Te": 54.1, "S": 40.3}}, "structure": {"cell": {"a": 4.8, "c": 11.829}, "sites": [["Ba", "1a", 0, 0, 0], ["Ba", "2d", "1/3", "2/3", 0.3535], ["Te", "2d", "1/3", "2/3", 0.8234], ["S", "1b", 0, 0, 0.5]], "relaxed_in": "r²SCAN+rVV10", "starting_structure": "a calculated one from the Open Quantum Materials Database"}, "ground_state": {"method": "r²SCAN+rVV10", "program": "our DFT code", "energy_above_hull_meV_per_atom": 28, "magnetic_order": "none"}, "run_times": {"this_property": ["Our DFT code, r²SCAN+rVV10 single point with Bader charges (6 atoms, 243 k-points): 16 s on 4 vCPUs (AMD EPYC)."]}}